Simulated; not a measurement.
{"formula": "CsRbAuBr", "space_group": "R3m", "property": "refractive index and optical absorption", "method": {"name": "r²SCAN+rVV10 by independent particles, moved to HSE06's gap, without excitons, local fields, phonons or spin–orbit coupling", "program": "dft", "known_error": "In our tests on 54 crystals with direct gaps over 1.2 eV, it missed the refractive index measured below the gap by 3% on average, while Abbe numbers were about a quarter too high, and absorption near the edge was often only half the measured."}, "notes": ["If p, d or f levels of Au form a band edge, spin–orbit coupling mixes them, which can shrink the spread between polarisations.", "The onsets share the error of HSE06's gap. In our tests on 150 semiconductors to which it gave 1 to 4 eV, HSE06 missed the measured gap by 0.3 eV on average, and was up to about 1 eV too narrow in ionic ones.", "Coordinates of k are in the reciprocal axes of the conventional cell.", "The remaining notes are on the crystal's structure and ground state.", "In our tests on compounds of Rh, Ir, Pd, Pt or Au with oxygen or a halogen, the gap in r²SCAN+rVV10 was typically 30 to 50% narrower than HSE06's, which may itself be too wide."], "values": {"refractive_index_at_long_wavelengths": 1.87, "electronic_permittivity": 3.5, "refractive_index_at_589_nm": 1.96, "refractive_index_at_589_nm_by_polarisation": {"across c": 1.97, "along c": 1.95}, "birefringence_at_long_wavelengths": 0.01, "birefringence_at_589_nm": 0.025, "abbe_number": 12, "onset_of_direct_absorption_at_1_per_μm_eV": 3.64, "onset_above_band_gap_eV": 0.25, "onset_of_direct_absorption_at_10_per_μm_eV": 3.73, "direct_absorption_at_589_nm_per_μm": 0, "efficiency_of_an_ideal_solar_cell_0.5_μm_thick_by_direct_absorption_percent": 0.7}, "structure": {"cell": {"a": 4.928, "c": 24.638}, "sites": [["Cs", "3a", 0, 0, 0], ["Rb", "3a", 0, 0, 0.4994], ["Au", "3a", 0, 0, 0.2463], ["Br", "3a", 0, 0, 0.7554]], "relaxed_in": "r²SCAN+rVV10", "starting_structure": "a calculated one from the Alexandria database"}, "ground_state": {"method": "r²SCAN+rVV10", "program": "dft", "energy_above_hull_meV_per_atom": 74, "magnetic_order": "none"}, "notes_on_the_results": {"notes": ["Every transition is moved up by 0.28 eV, which makes the least direct gap 3.64 eV, as in HSE06. The band gap in HSE06 is 3.39 eV, and without phonons nothing is absorbed between the two.", "The transition across r²SCAN+rVV10's least direct gap, at the zone-boundary point k = (0.5, 0, 0.5), is allowed: its Kane energy 2|p|²/m is 2.61 eV, as a mean over polarisations (3.8 across c and 0.31 along c).", "Some polarisation reaches 1 per μm at 3.64 eV, and at 3.73 eV all of them do, a spread of 0.09 eV. By axis, it is first reached at 3.64 eV across c and 3.73 eV along c.", "Up to 11 eV, the mean ε₂, smoothed by 0.1 eV, has 6 peaks, of which the lowest in energy and the most prominent are 4.5 at 4.1 eV, 5.9 at 5.0 eV, 3.1 at 6.0 eV and 2.6 at 7.1 eV."]}, "run_times": {"this_property": ["HSE06 single point with band energies (4 atoms, 32 k-points, bands at 1 k-point): 11 s on 16 vCPUs (Intel Xeon).", "r²SCAN+rVV10 single point with independent-particle optics (4 atoms, 108 k-points, 52 bands, k·p interpolation between the k-points): 27 s on 4 vCPUs (Intel Xeon).", "r²SCAN+rVV10 single point with independent-particle optics (4 atoms, 108 k-points, 1 k-point for the optics, 12 empty bands): 25 s on 4 vCPUs (Intel Xeon).", "Together these used 6.4 vCPU-minutes."]}}